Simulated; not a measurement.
{"formula": "Ca5Ag2Zn", "space_group": "I4/mcm", "property": "plasma frequency and Fermi velocity", "method": {"name": "r²SCAN", "program": "The DFT code and BoltzTraP2 26.3.1", "known_error": "In our tests on 28 metals, its plasma frequencies missed the measured ones by 13% in the median and were mostly too high, most of all in the magnets Fe and FeSn, at 1.7 and 2.6 times the measured."}, "notes": ["BoltzTraP2 interpolated the bands from 725 irreducible k-points. The sums over the Fermi surface are at 300 K, without spin–orbit coupling. The plasma frequency is Drude's, unscreened. All electrons are taken to have one mean free path λ, which isn't calculated. Correlations that make electrons heavier are left out."], "values": {"plasma_frequency_eV": 3.15, "rms_fermi_velocity_1e5_m_per_s": 4.14, "resistivity_times_mean_free_path_1e-16_ohm_m2": 21.5, "lowest_plasma_frequency_eV": 3.04, "highest_plasma_frequency_eV": 3.2, "resistivity_times_mean_free_path_along_best_axis_1e-16_ohm_m2": 20.5, "resistivity_times_mean_free_path_along_worst_axis_1e-16_ohm_m2": 23.9}, "structure": {"cell": {"a": 8, "c": 14.774}, "sites": [["Ca", "4c", 0, 0, 0], ["Ca", "16l", 0.1688, 0.6688, 0.1453], ["Ag", "8h", 0.3755, 0.8755, 0], ["Zn", "4a", 0, 0, 0.25]], "relaxed_in": "r²SCAN", "starting_structure": "a calculated one from the Alexandria database"}, "ground_state": {"method": "r²SCAN", "program": "dft", "energy_above_hull_meV_per_atom": 0, "magnetic_order": "none"}, "notes_on_the_results": {"notes": ["The plasma frequency is 3.20 eV in the ab plane and 3.04 along c, with a root mean square of 3.15. On their own k-mesh, these sums have 0.66 states per eV and atom at the Fermi level.", "The resistivity times λ is 20.5 × 10⁻¹⁶ Ω m² in the ab plane and 23.9 along c, with a harmonic mean of 21.5."]}, "run_times": {"this_property": ["r²SCAN single point with band energies, 9 runs (16 atoms, 5×5×5 k-mesh): from 18 s (bands at 22 k-points) to 89 s (bands at 725 k-points) on 16 vCPUs (Intel Xeon), summing to 7.7 min.", "BoltzTraP2, band interpolation and Boltzmann transport, 5 runs (16 atoms, 11 bands): from 3 s (22 irreducible k-points) to 9 s (725 irreducible k-points) on 4 vCPUs, summing to 22 s.", "Together these used 2.1 vCPU-hours."]}}